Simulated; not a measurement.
{"formula": "Y2GeO5", "space_group": "Pnma", "property": "refractive index and optical absorption", "method": {"name": "r²SCAN by independent particles, moved to HSE06's gap, without excitons, local fields, phonons or spin–orbit coupling", "program": "dft", "known_error": "In our tests on 54 crystals with direct gaps over 1.2 eV, it missed the refractive index measured below the gap by 3% on average, while Abbe numbers were about a quarter too high, and absorption near the edge was often only half the measured."}, "notes": ["The remaining notes are on the crystal's structure and ground state.", "The gap in r²SCAN is typically 20 to 30% too narrow, by our tests."], "values": {"refractive_index_at_long_wavelengths": 1.87, "electronic_permittivity": 3.5, "refractive_index_at_589_nm": 1.9, "refractive_index_at_589_nm_by_polarisation": {"along a": 1.89, "along b": 1.9, "along c": 1.9}, "birefringence_at_long_wavelengths": 0.017, "birefringence_at_589_nm": 0.018, "abbe_number": 49, "onset_of_direct_absorption_at_1_per_μm_eV": 5.85, "onset_above_band_gap_eV": 0.44, "onset_of_direct_absorption_at_10_per_μm_eV": 6.45, "direct_absorption_at_589_nm_per_μm": 0, "efficiency_of_an_ideal_solar_cell_0.5_μm_thick_by_direct_absorption_percent": 0.0}, "measured": ["Measured on Y2GeO5 (phase not stated): refractive index 1.848."], "structure": {"cell": {"a": 10.272, "b": 3.696, "c": 11.009}, "sites": [["Y", "4c", 0.107, 0.25, 0.2189], ["Y", "4c", 0.1365, 0.25, 0.5552], ["Ge", "4c", 0.1781, 0.25, 0.877], ["O", "4c", 0.0123, 0.25, 0.8437], ["O", "4c", 0.224, 0.25, 0.0352], ["O", "4c", 0.2609, 0.25, 0.7305], ["O", "4c", 0.2689, 0.25, 0.3794], ["O", "4c", 0.4918, 0.25, 0.1049]], "relaxed_in": "r²SCAN", "starting_structure": "a calculated one from the Alexandria database"}, "ground_state": {"method": "r²SCAN", "program": "dft", "energy_above_hull_meV_per_atom": 0, "magnetic_order": "none"}, "notes_on_the_results": {"notes": ["Every transition is moved up by 1.09 eV, which makes the least direct gap 5.79 eV, as in HSE06. The band gap in HSE06 is 5.41 eV, and without phonons nothing is absorbed between the two.", "The transition across r²SCAN's least direct gap, at Γ, is allowed: its Kane energy 2|p|²/m is 1.93 eV, as a mean over polarisations (0.00 along a, 5.8 along b and 0.00 along c). Another strong transition lies only 0.11 eV higher, and isn't counted.", "Some polarisation reaches 1 per μm at 5.80 eV, and at 6.03 eV all of them do, a spread of 0.24 eV. By axis, it is first reached at 6.03 eV along a, 5.80 eV along b and 5.90 eV along c.", "Up to 13 eV, the mean ε₂, smoothed, has peaks of 5.1 at 8.8 eV and 5.2 at 10.9 eV.", "The onsets share the error of HSE06's gap. In our tests on crystals other than halides to which it gave 4 to 6 eV, HSE06 missed 14 measured band gaps by 0.4 eV on average, nearly always too narrow, and 28 edges of absorption by as much, either way."]}, "run_times": {"this_property": ["HSE06 single point with band energies (32 atoms, 12 k-points, bands at 6 k-points): 52 s on 16 vCPUs (AMD EPYC).", "r²SCAN single point with independent-particle optics, 2 runs (32 atoms, 40 k-points): 48 s (1 k-point for the optics, 99 empty bands) and 16 min (132 empty bands) on 4 vCPUs (AMD EPYC).", "Together these used 82 vCPU-minutes."]}}